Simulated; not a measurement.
{"formula": "FrAuBr2Cl", "space_group": "I4/mmm", "property": "refractive index and optical absorption", "method": {"name": "r²SCAN+rVV10 by independent particles, moved to HSE06's gap, without excitons, local fields, phonons or spin–orbit coupling", "program": "dft", "known_error": "In our tests on 54 crystals with direct gaps over 1.2 eV, it missed the refractive index measured below the gap by 3% on average, while Abbe numbers were about a quarter too high, and absorption near the edge was often only half the measured."}, "notes": ["If p, d or f levels of Au form a band edge, spin–orbit coupling mixes them, which can shrink the spread between polarisations.", "Coordinates of k are in the reciprocal axes of the conventional cell.", "The remaining notes are on the crystal's structure and ground state.", "Nearly all the compounds of Fr from which the hull is built are copies of like elements' compounds, so a missing competing phase is likelier than usual."], "caution": "The crystal's structure or ground state is in some doubt; see the notes after the results.", "values": {"refractive_index_at_long_wavelengths": 3.09, "electronic_permittivity": 10.1, "refractive_index_at_589_nm": 1.57, "refractive_index_at_589_nm_by_polarisation": {"across c": 1.31, "along c": 2.09}, "birefringence_at_long_wavelengths": 1.645, "birefringence_at_589_nm": 0.789, "abbe_number": null, "onset_of_direct_absorption_at_1_per_μm_eV": 0.88, "onset_above_band_gap_eV": 0.03, "onset_of_direct_absorption_at_10_per_μm_eV": 0.95, "direct_absorption_at_589_nm_per_μm": 40, "efficiency_of_an_ideal_solar_cell_0.5_μm_thick_by_direct_absorption_percent": 27.2}, "structure": {"cell": {"a": 7.685, "c": 11.01}, "sites": [["Fr", "4d", 0, 0.5, 0.25], ["Au", "2a", 0, 0, 0], ["Au", "2b", 0, 0, 0.5], ["Br", "8h", 0.2289, 0.2289, 0], ["Cl", "4e", 0, 0, 0.2895]], "relaxed_in": "r²SCAN+rVV10", "starting_structure": "a guess, made by putting other elements into another crystal's structure, with its cell estimated from like compounds, by learned potentials and a fit to DFT's volumes"}, "ground_state": {"method": "r²SCAN+rVV10", "program": "dft", "energy_above_hull_meV_per_atom": 0, "magnetic_order": "none"}, "notes_on_the_results": {"notes": ["Every transition is moved up by 0.34 eV, which makes the least direct gap 0.88 eV, as in HSE06. The band gap in HSE06 is 0.85 eV, and without phonons nothing is absorbed between the two.", "The transition across r²SCAN+rVV10's least direct gap, at a point near k = (0.46, 0, 0.04), is allowed: its Kane energy 2|p|²/m is 3.36 eV, as a mean over polarisations (5.0 across c and 0.00 along c).", "Some polarisation reaches 1 per μm at 0.88 eV, and at 1.76 eV all of them do, a spread of 0.88 eV. By axis, it is first reached at 0.88 eV across c and 1.76 eV along c.", "Up to 8 eV, the mean ε₂, smoothed by 0.1 eV, has peaks of 12 at 1.1 eV, 14 at 1.8 eV, 1.7 at 3.7 eV and 2.3 at 5.5 eV.", "Light of 589 nm lies above the direct gap, so the index there is the real part of a complex one, which we haven't tested and which can change fast with the wavelength. The mean index doesn't rise from 656 nm to 486, where it is 2.14 and 1.28, so it has no Abbe number.", "The mean indices, the absorption, its onsets and the efficiency are from n and k averaged over the three principal polarisations, whose permittivities are the eigenvalues of the complex tensor. The electronic permittivity is the mean of those eigenvalues in the static limit, and so needn't be the mean index squared. At 589 nm the three polarisations have indices of 1.31, 1.31 and 2.09, and coefficients 4πk/λ of 59, 59 and 1.2 per μm. Where the polarisations differ much, a real film or powder can be far from their mean, depending on its grains' size and orientation. Strong transitions at lower photon energies push at least one polarisation's ε₁ near or below zero there. Local fields and those transitions' lifetimes would move and weaken that resonance, so the values at this wavelength are only rough.", "Sunlight (AM1.5G) offers 52.3 mA/cm² above the band gap of 0.85 eV, of which a film 500 nm thick on a mirror, with no reflection at its front, absorbs 52.1. With only the radiative loss of a perfect absorber with that gap, a film's efficiency would be 27.2%.", "The onsets share the error of HSE06's gap. In our one test on a compound with trivalent Cu, Ag or Au, the mixed-valent AgO, HSE06's gap was a few tenths of an eV narrower than the measured one. But that measurement is probably of its wider, direct gap, so the test may show no error. HSE06 often overstates other metals' gaps between d levels.", "The remaining notes are on the crystal's structure and ground state.", "In our tests on compounds of Rh, Ir, Pd, Pt or Au with oxygen or a halogen, so narrow a gap in r²SCAN+rVV10 was typically 45 to 65% narrower than HSE06's, which may itself be too wide."]}, "run_times": {"this_property": ["HSE06 single point with band energies (10 atoms, 75 k-points, bands at 4 k-points): 36 s on 32 vCPUs (Intel Xeon).", "r²SCAN+rVV10 single point with independent-particle optics, 2 runs (10 atoms, 5×5×5 k-mesh): 74 s (1 k-point for the optics, 17 empty bands) and 28 min (57 empty bands, k·p interpolation between the k-points) on 4 vCPUs (Intel Xeon).", "Together these used 2.2 vCPU-hours."]}}